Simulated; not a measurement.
{"formula": "MgCrIr4Ga2", "space_group": "P4/mmm", "property": "plasma frequency and Fermi velocity", "method": {"name": "r²SCAN", "program": "The DFT code and BoltzTraP2 26.3.1", "known_error": "In our tests on 28 metals, its plasma frequencies missed the measured ones by 13% in the median and were mostly too high, most of all in the magnets Fe and FeSn, at 1.7 and 2.6 times the measured."}, "notes": ["BoltzTraP2 interpolated the bands from 1024 irreducible k-points. The sums over the Fermi surface are at 300 K, without spin–orbit coupling. The plasma frequency is Drude's, unscreened. All electrons are taken to have one mean free path λ, which isn't calculated. Correlations that make electrons heavier are left out.", "These are the figures of the magnetic order that is given, and can change much with that order.", "The remaining notes are on the crystal's structure and ground state.", "r²SCAN can give a metal moments that are too large, or that the real one lacks, and can choose the wrong order."], "structure": {"cell": {"a": 4.285, "c": 6.04}, "sites": [["Mg", "1a", 0, 0, 0], ["Cr", "1d", 0.5, 0.5, 0.5], ["Ir", "4i", 0, 0.5, 0.2568], ["Ga", "1b", 0, 0, 0.5], ["Ga", "1c", 0.5, 0.5, 0]], "relaxed_in": "r²SCAN", "starting_structure": "a calculated one from the Open Quantum Materials Database"}, "values": {"plasma_frequency_eV": 2.28, "rms_fermi_velocity_1e5_m_per_s": 3.65, "resistivity_times_mean_free_path_1e-16_ohm_m2": 51.3, "lowest_plasma_frequency_eV": 1.23, "highest_plasma_frequency_eV": 2.66, "resistivity_times_mean_free_path_along_best_axis_1e-16_ohm_m2": 39.7, "resistivity_times_mean_free_path_along_worst_axis_1e-16_ohm_m2": 122}, "ground_state": {"method": "r²SCAN", "program": "dft", "energy_above_hull_meV_per_atom": 0, "magnetic_order": "antiferromagnetic"}, "notes_on_the_results": {"notes": ["The plasma frequency is 2.66 eV in the ab plane and 1.23 along c, with a root mean square of 2.28. On their own k-mesh, these sums have 0.21 states per eV and atom at the Fermi level.", "The resistivity times λ is 39.7 × 10⁻¹⁶ Ω m² in the ab plane and 122 along c, with a harmonic mean of 51.3."]}, "run_times": {"this_property": ["r²SCAN single point with band energies, 9 runs (16 atoms, 384 k-points, spin-polarised): from 42 s (bands at 168 k-points) to 2.1 min (bands at 320 k-points) on 16 vCPUs (Intel Xeon), summing to 13 min.", "BoltzTraP2, band interpolation and Boltzmann transport, 4 runs (16 atoms, 16 bands): from 8 s (64 irreducible k-points) to 15 s (1,024 irreducible k-points) on 4 vCPUs (AMD EPYC), summing to 44 s.", "Together these used 3.6 vCPU-hours."]}}